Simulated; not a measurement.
{"property": "binding energies and charge levels of a defect pair", "host": "silicon", "formula": "Si", "space_group": "Fd-3m", "defect": "Zn on a site of Si next to an interstitial H", "symbol": "Zn_Si–H_i", "method": "The defects' values and the gaps are calculated by DFT, and not measured. The main ones are the hybrid HSE06's, with r²SCAN's beside them where those were obtained. The program is the DFT code, a plane-wave PAW code, at 420 eV, with one mean-value k-point in each supercell. In every functional the cell is held at r²SCAN's lattice, and the host's sites and the distances between them are r²SCAN's. At each charge r²SCAN relaxed many starts in the small cell (sites, bonds made or broken, spins and random moves), and the best of those in the main cell. HSE06 then relaxed the best few at the charges that might be stable, with further starts where a carrier might settle on one atom. In the main cell the lowest states' energies add r²SCAN's change from that k-point to a 2×2×2 mesh. Charged cells have Kumagai and Oba's correction (Phys. Rev. B 89, 195205), by our own code, with the static permittivity. Band edges are the perfect crystal's in the same functional, a hybrid's from a coarse mesh plus r²SCAN's change to a fine one, and they aren't shifted to the measured gap. As a check of the size, r²SCAN's lowest structures were relaxed again in the large cell. There is no spin–orbit coupling, dispersion term or vibrational energy. Each run's spin is collinear and fixed. Open shells with no net spin were tried only on dangling bonds in a covalent crystal, or where some moments had turned over by themselves. Holes on separate anions were mostly tried only with parallel spins, so their net spin is undecided.", "known_error": "Against 60 measured levels of pairs, most of them in Si and none a deep one in an oxide, this method's HSE06 missed by 0.09 eV on average and by at most 0.42, so close levels or spins may be in the wrong order, and 14 of the 60 came out metastable or at or beyond a band's edge. Against 18 measured binding energies HSE06 missed by 0.21 eV on average and by at most 0.74, nearly always binding too strongly. Other functionals' values weren't checked against measurements. Levels in wide-gap oxides and nitrides are probably less sure, since they move with the share of exact exchange. The large cell moved about 95% of r²SCAN's levels and bindings by 0.09 eV or less, though it tends to move a layered host's further. Searching 61 defects again, with three times the random moves, found a lower state in HSE06 for 5 of them, by 0.2 to 0.5 eV, and at 7 of 183 stable charges.", "definitions": "The two parts are nearest neighbours of their kinds of site, and an interstitial lies beside its partner or on an atom beside it. A binding energy is the separate parts' energy less the pair's, so it's positive where they attract. At a fixed charge the parts share it in the cheapest way that their counted states allow, which may leave a hole (h⁺) or an electron (e⁻) to the crystal. At a given Fermi level each has its own stable charge, and electrons come and go at that level. A neutral defect is the lowest of its neutral state and its charged ones with their carriers given to the crystal, at the band's edge or self-trapped. Each charge has the lowest sites, shape and spin that were found for it, so a level may join states on unlike sites. Levels are thermodynamic. Stable charges, structures and unlabelled values are HSE06's. A level at or just beyond an edge is of a localised state, and may lie inside the real gap, above all where HSE06's is too narrow. Another functional's values are for the same charges, from its own valence band, and may lie outside its own gap. They're left out where no such state was obtained in it, or its lowest isn't counted. A state isn't counted if a carrier has over 30% of its weight spread on the far half of the atoms, so shallow, hydrogen-like levels are missing, and such a donor or acceptor shows as charged across the gap. Nor is one in which the host breaks down at an extreme charge, by joining its anions with more holes than the parts bring or by further atoms leaving their sites, though most that have a milder charge's shape do count, as do most pairs with v_O at +2. Such states weren't searched in full. A state's energy is its cell's less the perfect cell's, with its electrons exchanged at the valence band's top and no reservoir for its atoms. Its nearest atoms are in Å from its middle. An atom's moment is the spin in its share of the cell, which can be a neighbour's dangling bond's. A small v is a vacancy.", "notes_with_values_in_HSE06_unless_they_name_another_method": ["Some of these results are doubtful; see the notes after them."], "band_gap_eV": {"HSE06": 1.14, "r2SCAN": 0.77}, "binding_energies": {"at_fixed_charge": [{"reaction": "Zn_Si(-1) + H_i(+1) → Zn_Si–H_i(0)", "binding_eV": {"HSE06": 1.42, "r2SCAN": 1.4, "r2SCAN_in_the_large_cell": 1.41}}, {"reaction": "Zn_Si(-2) + H_i(+1) → Zn_Si–H_i(-1)", "binding_eV": {"HSE06": 1.79, "r2SCAN": 1.73, "r2SCAN_in_the_large_cell": 1.73}}], "by_fermi_level_in_HSE06": [{"fermi_level": "the valence band's top", "reaction": "Zn_Si(0) + H_i(+1) + e⁻ → Zn_Si–H_i(0)", "binding_eV": {"HSE06": 1.1}}, {"fermi_level": "mid-gap", "reaction": "Zn_Si(-1) + H_i(+1) + e⁻ → Zn_Si–H_i(-1)", "binding_eV": {"HSE06": 1.74}}, {"fermi_level": "the conduction band's bottom", "reaction": "Zn_Si(-2) + H_i(-1) → Zn_Si–H_i(-1) + 2 e⁻", "binding_eV": {"HSE06": 1.1}}], "between_neutral_defects_in_HSE06": {"binding_eV": {"HSE06": 2.05}, "with_their_carriers_in_the_crystal": []}}, "stable_charges_in_HSE06": [0, -1], "charge_transition_levels": [{"transition": "(0/-1)", "above_valence_band_eV": {"HSE06": 0.25, "r2SCAN": 0.13, "r2SCAN_in_the_large_cell": 0.15}, "below_conduction_band_in_HSE06_eV": 0.89}], "levels_at_or_just_beyond_an_edge_in_HSE06": [{"transition": "(+1/0)", "above_valence_band_eV": {"HSE06": -0.06}, "below_conduction_band_in_HSE06_eV": 1.21}], "parts_alone": {"Zn_Si": {"stable_charges_in_HSE06": [0, -1, -2], "charge_transition_levels": [{"transition": "(0/-1)", "above_valence_band_eV": {"HSE06": 0.32, "r2SCAN": 0.18, "r2SCAN_in_the_large_cell": 0.2}, "below_conduction_band_in_HSE06_eV": 0.83}, {"transition": "(-1/-2)", "above_valence_band_eV": {"HSE06": 0.63, "r2SCAN": 0.45, "r2SCAN_in_the_large_cell": 0.46}, "below_conduction_band_in_HSE06_eV": 0.52}], "levels_at_or_just_beyond_an_edge_in_HSE06": [{"transition": "(+1/0)", "above_valence_band_eV": {"HSE06": 0.01, "r2SCAN": -0.06, "r2SCAN_in_the_large_cell": -0.04}, "below_conduction_band_in_HSE06_eV": 1.14}]}, "H_i": {"stable_charges_in_HSE06": [1, -1], "charge_transition_levels": [{"transition": "(+1/-1)", "above_valence_band_eV": {"HSE06": 0.8, "r2SCAN": 0.56, "r2SCAN_in_the_large_cell": 0.56}, "below_conduction_band_in_HSE06_eV": 0.35}], "levels_of_metastable_charges_between": [{"transition": "(+1/0)", "above_valence_band_eV": {"HSE06": 0.95, "r2SCAN": 0.62, "r2SCAN_in_the_large_cell": 0.59}, "below_conduction_band_in_HSE06_eV": 0.2}, {"transition": "(0/-1)", "above_valence_band_eV": {"HSE06": 0.64, "r2SCAN": 0.5, "r2SCAN_in_the_large_cell": 0.52}, "below_conduction_band_in_HSE06_eV": 0.5}]}}, "states": [{"method": "HSE06, with r²SCAN's change to the finer mesh in its energy", "charge": 1, "stable_for_fermi_levels_eV": null, "net_spin_μB": 0, "structure": "One H lies between the sites, with 1 Si at 1.49 Å and 1 Zn at 1.74 Å. One Zn lies 0.47 Å from a 4-fold site of Si, with 1 H at 1.74 Å and 3 Si at 2.30 to 2.48 Å. Those two atoms are 1.74 Å apart.", "energy_eV": {"HSE06": -2696.284}, "of_which_Kumagai_Oba_correction_eV": 0.075}, {"method": "HSE06, with r²SCAN's change to the finer mesh in its energy", "charge": 0, "stable_for_fermi_levels_eV": [0.0, 0.25], "net_spin_μB": 1, "structure": "One H lies between the sites, with 1 Si at 1.49 Å and 1 Zn at 1.74 Å. One Zn lies 0.50 Å from a 4-fold site of Si, with 1 H at 1.74 Å and 3 Si at 2.32 to 2.39 Å. Those two atoms are 1.74 Å apart. Its largest moments, in μB, are 0.19 on Si, 0.15 on Si and 0.12 on Zn.", "energy_eV": {"HSE06": -2696.347}, "of_which_Kumagai_Oba_correction_eV": 0, "nearest_atoms": ["H -0.46 -0.41 -0.62", "Zn 0.46 0.41 0.62", "Si -1.39 -1.41 -1.22", "Si 1.58 1.57 -1.06", "Si 1.55 -1.30 1.84", "Si -1.27 1.54 1.83", "Si -2.65 0.12 -2.46", "Si 0.15 -2.66 -2.45", "Si -2.60 -2.62 0.37"]}, {"method": "HSE06, with r²SCAN's change to the finer mesh in its energy", "charge": -1, "stable_for_fermi_levels_eV": [0.25, 1.14], "net_spin_μB": 0, "structure": "One Zn lies 0.44 Å from a 4-fold site of Si, with 1 H at 1.73 Å and 3 Si at 2.32 to 2.35 Å. One H lies between the sites, with 1 Si at 1.49 Å and 1 Zn at 1.73 Å. Those two atoms are 1.73 Å apart.", "energy_eV": {"HSE06": -2696.097}, "of_which_Kumagai_Oba_correction_eV": 0.097, "nearest_atoms": ["Zn -0.37 0.69 0.37", "H 0.37 -0.69 -0.37", "Si 1.37 -1.17 -1.37", "Si 1.29 1.81 1.55", "Si -1.55 1.80 -1.28", "Si -1.54 -0.98 1.55", "Si -0.14 -2.40 -2.65", "Si 2.66 -2.40 0.14"]}], "search": {"charges_tried": [-3, -2, -1, 0, 1, 2, 3], "r2SCAN_relaxations_in_the_small_cell": 364, "r2SCAN_relaxations_in_the_main_cell": 35, "HSE06_relaxations": 6}, "host_crystal": {"lattice": "relaxed in r²SCAN", "primitive_cell_Å": ["0.0000 2.7221 -2.7221", "-2.7221 -2.7221 0.0000", "0.0000 2.7221 2.7221"], "atoms_Å": ["Si -2.0415 0.6805 -2.0416", "Si -0.6805 2.0416 2.0416"], "static_permittivity_in_r2SCAN_xx_yy_zz": [11.7, 11.7, 11.7], "supercells": {"small": {"atoms": 64, "nearest_image_Å": 10.9}, "main": {"atoms": 216, "nearest_image_Å": 16.3, "matrix": [[-3, -6, -3], [-3, 0, 3], [-3, 0, -3]], "k_point": [0.23, -0.23, -0.25]}, "large": {"atoms": 512, "nearest_image_Å": 21.8}}}, "notes_on_the_results": {"notes_with_values_in_HSE06_unless_they_name_another_method": ["Zn_Si(+1) has another spin within 0.1 eV, so its spin is undecided."]}, "run_times": ["search of many r²SCAN relaxations, four at a time, in the small cell, 11 runs (64 to 65 atoms): 471 to 889 s each on 16 vCPUs (AMD EPYC, Intel Xeon).", "r²SCAN relaxation, in the main cell, 36 runs: 70 to 484 s each on 8 vCPUs (AMD EPYC, Intel Xeon).", "HSE06 band edges, in the primitive cell (2 atoms): 7 s on 32 vCPUs (AMD EPYC).", "r²SCAN band edges, in the primitive cell, 2 runs (2 atoms): 6 to 14 s each on 32 vCPUs (AMD EPYC).", "HSE06 relaxation, in the main cell, 7 runs: 7 to 21 s each on one H100.", "r²SCAN single point, in the main cell on 2×2×2 k-points, 15 runs: 87 to 455 s each on 16 vCPUs (AMD EPYC).", "r²SCAN single point, in the main cell, 4 runs: 57 to 127 s each on 8 vCPUs (AMD EPYC).", "r²SCAN relaxation, in the large cell: 113 s on 32 vCPUs (AMD EPYC).", "r²SCAN relaxation, in the large cell, 3 runs: 9 to 26 s each on one H100."]}